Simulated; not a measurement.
{"formula": "C16H16O5S", "space_group": "P-1", "property": "point defect", "of": {"defect": "Cl on O's site", "site": ["O", "2i", 0.0983, 0.2287, 0.453]}, "method": {"name": "r²SCAN+rVV10 supercell at one k-point, searched from several starting structures in PBEsol, relaxed in VASP, given its energies by single points in our DFT code, corrected for its size, and set against HSE06's band edges", "program": "VASP 6.6.1 for the supercells' structures, with our DFT code for their energies, our DFT code for the band edges and the permittivity, and pydefect 0.10.1 for the correction", "known_error": "Twenty donors' levels were 0.15 eV from measured ones on average, but the seven deeper than 0.1 eV were 0.4 off and the worst 1.4; formation energies were 0.5 eV off for Schottky and Frenkel pairs, nearly all in halides, and a like calculation of neutral oxygen vacancies was 0.8 eV off. All those tests but the oxygen vacancies' had VASP's energies for the supercells, and not our DFT code's. The cells weren't relaxed again in our DFT code, which would usually change the energies only slightly. A capture's relaxation and emission peak are more sensitive to that."}, "notes": ["Charges from +1 to −1 were calculated, in a supercell of 76 atoms whose images lie 8.4 Å apart. There, at one mean-value k-point, away from Γ, VASP relaxed twelve defect structures with PBEsol, and then, with r²SCAN+rVV10, the best at each charge that the defect held. A relaxation stops, often at its first step in the second functional, once it is predicted to gain under 4 meV more in the first or 8 meV in the second, and that gain is counted. One that runs out of steps may have up to 50 meV left. The size correction (after Kumagai and Oba) uses a static permittivity of 3.1 to 3.7 by axis. Of three sites it is on the one that is lowest at a charge of +1, by 0.73 and 1.10 eV in PBEsol. Its other charges were started only there, and on another site its levels may differ. Of the five sites that O has, only three were calculated.", "The remaining notes are on the crystal's structure and ground state.", "In a crystal of molecules, the gap in r²SCAN+rVV10 was typically 35 to 45% narrower than by G₀W₀ in our tests."], "caution": "Some of these results are doubtful; see the notes after them.", "values": {"host_band_gap_eV": 3.81, "stable_charges": [1, 0], "further_charges_may_be_stable": true, "transition_levels": [{"charges": "+1/0", "above_valence_band_eV": 1.1, "below_conduction_band_eV": 2.71}], "formation_energy_with_fermi_level_at_valence_band_top_eV": {"+1": -0.02, "0": 1.08}, "formation_energy_with_fermi_level_in_mid_gap_eV": 1.08, "growth_for_these_energies": {"chemical_potentials_from_elements_at_0_K_eV": {"Cl": -1.5, "O": -2.56}, "in_equilibrium_with": ["the phases into which the crystal would decompose, in its place", "elemental C", "solid CH₄ from the Materials Project", "solid H₂O from the Materials Project", "solid (H₃O)Cl·3H₂O (structure by analogy)"]}, "unpaired_electrons": {"+1": 0, "0": 1}, "capture_of_a_carrier": {"charge_before": 1, "captures": "electron", "zero_phonon_line_eV": 2.71, "relaxation_energy_eV": 0.32, "mean_phonon_energy_meV": 101, "huang_rhys_factor": null, "classical_barrier_to_nonradiative_capture_eV": null, "emission_peak_if_radiative_eV": 2.39, "emission_width_at_300_K_eV": 0.43}}, "structure": {"cell": {"a": 8.413, "b": 9.443, "c": 9.797, "alpha": 75.25, "beta": 84.42, "gamma": 70.13}, "sites": [["C", "2i", 0.0126, 0.0578, 0.2875], ["C", "2i", 0.0385, 0.0155, 0.797], ["C", "2i", 0.0293, 0.5796, 0.1916], ["C", "2i", 0.046, 0.7752, 0.5426], ["C", "2i", 0.1036, 0.8525, 0.6301], ["C", "2i", 0.1597, 0.503, 0.0946], ["C", "2i", 0.2089, 1.0005, 0.7985], ["C", "2i", 0.2156, 0.3415, 0.1167], ["C", "2i", 0.2288, 0.5889, 0.9824], ["C", "2i", 0.2756, 0.8398, 0.6318], ["C", "2i", 0.3275, 0.9141, 0.7166], ["C", "2i", 0.3356, 0.2666, 0.0288], ["C", "2i", 0.3502, 0.5158, 0.8937], ["C", "2i", 0.364, 0.3372, 0.5735], ["C", "2i", 0.4017, 0.3555, 0.917], ["C", "2i", 0.4426, 0.2631, 0.4539], ["H", "2i", -0.0347, 0.701, 0.1424], ["H", "2i", 0.0538, 0.9164, 0.1398], ["H", "2i", 0.0648, 0.4791, 0.7786], ["H", "2i", 0.0878, 0.5752, 0.2883], ["H", "2i", 0.1451, 0.0449, 0.2928], ["H", "2i", 0.1412, 0.7183, 0.4706], ["H", "2i", 0.1639, 0.2746, 0.2051], ["H", "2i", 0.1883, 0.7142, 0.9641], ["H", "2i", 0.2519, 0.0557, 0.865], ["H", "2i", 0.2286, 0.3563, 0.5776], ["H", "2i", 0.3772, 0.1414, 0.0466], ["H", "2i", 0.4068, 0.5815, 0.8085], ["H", "2i", 0.3802, 0.3348, 0.3548], ["H", "2i", 0.3899, 0.4449, 0.5645], ["H", "2i", 0.4283, 0.1488, 0.474], ["H", "2i", 0.459, 0.9038, 0.721], ["O", "2i", 0.0983, 0.2287, 0.453], ["O", "2i", 0.3536, 0.888, 0.1215], ["O", "2i", 0.3711, 0.632, 0.2823], ["O", "2i", 0.3827, 0.7495, 0.5522], ["O", "2i", 0.4342, 0.2263, 0.7038], ["S", "2i", 0.4522, 0.7371, 0.1983]], "relaxed_in": "r²SCAN+rVV10", "starting_structure": "a measured one from the Crystallography Open Database"}, "ground_state": {"method": "r²SCAN+rVV10", "program": "our DFT code", "energy_above_hull_meV_per_atom": 226, "magnetic_order": "none"}, "notes_on_the_results": {"notes": ["Aligned by the mean electrostatic potential, HSE06's valence-band top lies 0.40 eV below r²SCAN+rVV10's, and its conduction-band bottom 0.44 eV above r²SCAN+rVV10's, whose gap is 2.96 eV with the supercell's settings. Unless it is said below, a deep level stays put while those edges move, so its depth changes by that edge's shift.", "The formation energies and levels are from single points in our DFT code with r²SCAN+rVV10, at the same k-point, on the structures that VASP relaxed: the perfect cell's and the defect's at charges of +1, 0 and −1. The elements' energies are our DFT code's too, as the chemical potentials are. The structures, the spins, the orbitals that decide which states count and the relaxation that follows a capture are VASP's. So are r²SCAN's own gap and band edges above.", "At a charge of +1, it has 1 C at 1.65 Å, where O had 1 C at 1.22 Å, and lies 0.3 Å off the site. At a charge of 0, with one unpaired electron and 33% of the atoms' spin on one C, it has 1 C at 1.68 Å, where O had 1 C at 1.22 Å, and lies 0.4 Å off the site.", "By these energies the crystal can't form from H₂ and O₂ at 1000 K and 1 bar (−0.71 eV for H and −1.10 eV for O), so, of the growths that its competing phases allow, the one that needs the least of those gases is taken, whether or not it is the best. These energies put the crystal 226 meV per atom above its competing phases of other formulas, so it is taken as level with them, which narrows the chemical potentials' range or fixes them.", "At a charge of +1 the defect can capture an electron from the conduction-band bottom, which frees 2.71 eV. The atoms then move, by 2.9 amu^½ Å in mass-weighted distance, and give 0.32 eV to phonons, so the emission peaks at 2.39 eV. Of that relaxation, 0.13 eV is the correction for the cell's size, mostly for the ions' polarisation beyond it. The motion and its forces are only those within the cell. By the forces that set off that motion, the phonons' mean energy is 101 meV. That makes the band 0.42 eV wide at half its height in the cold, and 0.43 eV at 300 K. The classical barrier to capture and the Huang–Rhys factor are too sensitive to the small forces that were left on the initial structure to be given. Any error in HSE06's gap passes into these energies. Stiff modes rule the phonons' mean energy, and far softer ones the atoms' motion, so a Huang–Rhys factor made from that energy couldn't be trusted. In our tests in GaN, this method's emission peaks were 0.15 to 0.9 eV too low.", "At a charge of −1 the extra electrons spread widely from each of the search's usual starting structures that settled in PBEsol, whose conduction band lies too low. A DX centre isn't ruled out.", "These numbers aren't settled, and are only for information. With the Fermi level at the valence-band top, the formation energy came out at 5.51 eV at a charge of −1.", "With the Fermi level less than 0.02 eV above the valence-band top its energy is below zero, so it would form until it had pushed the Fermi level back. No growth is in equilibrium with so unstable a crystal. Its own atoms' chemical potentials are on average 0.23 eV higher than those that are used, and one element's may be many times that, which would shift the formation energies, but not the levels. The supercell's shape and volume were held, and the strain around this Cl reaches its images, so the formation energies may be too high or too low.", "Only the nearest neighbours are listed, so longer bonds may be left out. HSE06 often makes so wide a gap too narrow, by a few tenths of an eV or, in the widest, by over 2 eV, so levels may lie further from one edge or both than is given, and one just inside the true gap may be missed. The edges' error also passes into the formation energies of charged states, and of those with a shallow or localised carrier."]}, "run_times": {"this_property": ["Our DFT code, r²SCAN single point, 2 runs (76 atoms): 13 s (18 k-points) and 48 s (64 k-points) on 16 vCPUs (Intel Xeon).", "Our DFT code, r²SCAN single point with band energies, 3 runs (76 atoms): from 34 s (18 k-points, bands at 52 k-points) to 53 s (18 k-points, bands at 68 k-points) on 16 vCPUs (Intel Xeon), summing to 2.0 min.", "Our DFT code, HSE06 single point with band energies (76 atoms, 12 k-points, bands at 2 k-points): 2.9 min on 32 vCPUs (Intel Xeon).", "Our DFT code, r²SCAN DFPT Γ-point phonons, permittivity and Born charges with their ground state (76 atoms, 24 k-points, further k-points of its own for the field's response): 7.8 min on 16 vCPUs (Intel Xeon).", "pydefect, finite-size charge corrections, 12 runs: 2 to 3 s each on 4 vCPUs (AMD EPYC), summing to 30 s.", "Our DFT code, r²SCAN+rVV10 single point, 4 runs (76 atoms, 1 k-point): from 15 s to 27 s (charged cell) on 4 vCPUs (Intel Xeon), summing to 82 s.", "Our DFT code, r²SCAN+rVV10 single point with band energies (76 atoms, 36 k-points, bands at 4 k-points): 81 s on 16 vCPUs (Intel Xeon).", "Its runs, timed or not, include those on the perfect crystal, and any on an element, but not those behind its hull of competing phases."]}}